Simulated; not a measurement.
{"subject": "Diffusion of one W adatom on Cu(100) with Pb in a quarter of its top layer", "series": ["Adatoms on Cu(100) with Pb in a quarter of its top layer, in which the adatom changes", "W adatoms on Cu(100), with a solute in a quarter of its top layer, in which the solute changes"], "substrate": "The cell has Cu₇₆Pb₄ and one adatom, in 10.07 × 10.07 Å at 90°, and is 22.6 Å high. It was cut from the fcc crystal (a = 3.561 Å in r²SCAN+rVV10), with close-packed rows along x, and its lowest 32 atoms are held. The added element's arrangement is a chosen model, p(2×2), and wasn't compared with others, such as mixed, clustered or misfitted ones. The clean slab was relaxed in each semilocal method, also from one random shake, which found nothing lower by over 0.02 eV. No other reconstruction was tried, whatever the real face does.", "method": {"r²SCAN+rVV10": "Plane-wave PAW in the DFT code, with a cutoff of 450 eV (the middle of a smooth one), 3 × 3 k-points centred on Γ, Gaussian smearing of 0.15 eV extrapolated to zero, and a dipole correction. Spin is collinear, with a free moment. Each site and saddle is converged to 0.03 eV/Å on DFT's own forces, and each saddle's DFT curvature along its path is negative or nearly zero, unless a doubt says otherwise. Forces had an SCF tolerance of 1e-6 eV an atom, which is looser than the default. Each energy had the default, and the program's search for lower electronic states.", "PBEsol": "Converged in the same way at its own lattice constant (+0.1%), with a cutoff of 420 eV. Its points began at r²SCAN+rVV10's, and it had no search of its own for other sites or paths.", "RPBE": "Converged in the same way at its own lattice constant (+3.2%), with a cutoff of 420 eV. Its points began at r²SCAN+rVV10's, and it had no search of its own for other sites or paths.", "search": "The learned potential PET-MAD-S v1.6.0, corrected to this case's 38 r²SCAN+rVV10 points, proposed the structures. From 10 unlike places it found 0 sites and traced 0 paths between sites. Exchange with the surface's atoms isn't covered. Every energy here is DFT's, but which sites a saddle joins, and the stability of each point in other directions, rest on that corrected potential.", "left_out": "The energies have no zero-point or thermal part, and no spin–orbit coupling. The cell is neutral, and the surface has no defects but those named."}, "known_errors": ["No measurement on a strained, capped, alloyed or partly covered metal was compared. Against 87 measured barriers on flat faces, mostly of metals, r²SCAN+rVV10's median error is 26% (0.08 eV), more often too high than too low, which misses our mark of 20%. Between cases that share an adatom or a substrate and differ by over 0.1 eV, it has the right order in 169 of 186 pairs, with a mean error of 47% of the mean difference. The measurements have errors too, and those of different laboratories sometimes differ severalfold. On the 67 that all three have, the median errors are 25% in r²SCAN+rVV10, 26% in PBEsol and 19% in RPBE.", "Against 26 measured adsorption energies of metal atoms, nearly all on metals, r²SCAN+rVV10's median error is 26% (0.53 eV; always guessing the measured median gives 15%), and it binds too strongly in 21. That misses our mark of 10%.", "A harder search from other starts, begun on another potential, was made for 24 random cases of this sort. It changed none of 31 barriers by over 0.03 eV, and 2 more had a value in only one of the searches. Rearranged structures are only met by chance, and it met one over 0.1 eV below the usual search's lowest in 1 of those cases. In one its lowest site was 1.6 eV (20%) higher.", "In 15 random cases on flat metals, two more layers with a finer k-mesh and more vacuum changed barriers by a mean of 0.01 eV (2% of their mean size) and at most 0.03 eV, and adsorption energies by a mean of 0.04 eV (1% or less of their mean size) and at most 0.14 eV. In 1 case the larger cell gave no barrier. In one more the two cells' lowest sites were unlike structures, 2.8 eV apart.", "In 11 random cases on flat metals, a wider cell changed barriers by a mean of 0.01 eV (3% of their mean size) and at most 0.07 eV, and adsorption energies by a mean of 0.04 eV (1% of their mean size) and at most 0.11 eV. In one more the two cells' lowest sites were unlike structures, 1.1 eV apart."], "meanings": "An adsorption energy is from the clean slab and the free atom, and is negative where the atom binds. A barrier for hopping is the highest saddle on the lowest route that was found from the adatom's lowest site to a copy of it, less that site's energy. A structure counts as rearranged, and not as a site, if an atom of the slab has left its place, or if the adatom lies over 2 Å below where it would touch the slab from above (by covalent radii).", "energies_eV": {"adsorption energy in the rearranged structure": {"r²SCAN+rVV10": -5.624, "PBEsol": -6.508, "RPBE": -5.099}}, "not_found": ["r²SCAN+rVV10 has no barrier for hopping in the easiest direction, as the starts that were followed sank or reacted on the learned potential. That is no proof that DFT has no site on the surface."], "agreement_between_methods": ["They agree on the sign of each energy that more than one of them gives."], "sites_and_saddles_in_r²SCAN+rVV10": {"rearranged structure": {"place": "beneath the surface", "nearest_neighbours_A": "2 Cu at 2.55, 2 Cu at 2.56, 1 Cu at 2.59, 1 Cu at 2.60, 1 Cu at 2.61, 1 Pb at 2.79, 1 Pb at 2.80", "height_over_the_clean_slab's_outermost_atom_A": -0.78, "most_displaced_atom_of_the_slab": "Cu, by 2.51 Å, with its neighbours 1 Cu at 2.43, 1 Cu at 2.45, 2 Cu at 2.48, 1 Cu at 2.50, 1 Cu at 2.51, 1 Cu at 2.53, 1 W at 2.55, 1 Pb at 2.80 Å", "adatom's_Bader_charge_e": 0.38, "adatom's_Hirshfeld_moment_muB": 0.0, "change_in_the_work_function_eV": 0.15, "atoms_around_the_adatom_A": "W 0.00 0.00 0.00; Cu 0.04 -2.54 -0.09; Cu 2.55 -0.01 -0.12; Cu 0.04 2.56 -0.07; Cu -1.24 1.25 -1.87; Cu -1.25 -1.26 -1.88; Cu 1.28 -1.27 -1.88; Cu 1.28 1.27 -1.88; Pb 1.36 1.25 2.09; Pb -2.64 -0.03 0.94; Cu -2.45 2.45 -0.11; Cu -2.43 -2.49 -0.11; Cu 2.54 -2.44 -0.08; Cu 2.58 2.47 -0.09; Cu 0.03 0.00 -3.65"}}, "clean_surface": {"work_function_eV": {"r²SCAN+rVV10": 4.18, "PBEsol": 4.13, "RPBE": 3.84}}, "free_atom": {"moment_muB": {"r²SCAN+rVV10": 6.0, "PBEsol": 6.0, "RPBE": 6.0}, "note": "Each is that method's lowest state, while the real atom has 4 unpaired electrons (by ASE's table)."}, "run_times": ["r²SCAN+rVV10 relaxation of a bulk metal in the DFT code (1 atoms): 8 s on 8 vCPUs (AMD EPYC).", "r²SCAN+rVV10 relaxation of a clean slab (80 atoms): 405 s on 16 vCPUs (AMD EPYC).", "search for sites and paths on the learned potential PET-MAD-S v1.6.0 (81 atoms): 537 s on 8 vCPUs (Intel Xeon).", "r²SCAN+rVV10 single points that steer the search in the DFT code, 7 runs (81 atoms): 14 to 22 s each on one H100.", "search for sites and paths on the learned potential PET-MAD-S v1.6.0, corrected to the DFT points so far, 3 runs (81 atoms): 114 to 1,152 s each on 8 vCPUs (AMD EPYC).", "r²SCAN+rVV10 points that settle a minimum, and its search for lower states, in the DFT code, 3 runs (81 atoms): 53 to 97 s each on one H100.", "r²SCAN+rVV10 points that settle a saddle, and its search for lower states, in the DFT code, 2 runs (81 atoms): 56 to 65 s each on one H100.", "r²SCAN+rVV10 single point of a clean slab, with the search for lower states, in the DFT code (80 atoms): 875 s on 16 vCPUs (Intel Xeon).", "r²SCAN+rVV10 states of a free atom in the DFT code (1 atoms): 31 s on 8 vCPUs (AMD EPYC).", "PBEsol relaxation of a bulk metal in the DFT code (1 atoms): 7 s on 8 vCPUs (AMD EPYC).", "PBEsol relaxation of a clean slab, 2 runs (80 atoms): 34 to 288 s each on 16 vCPUs (AMD EPYC, Intel Xeon).", "PBEsol single point of a clean slab, with the search for lower states, in the DFT code (80 atoms): 256 s on 16 vCPUs (Intel Xeon).", "PBEsol states of a free atom in the DFT code (1 atoms): 13 s on 8 vCPUs (AMD EPYC).", "PBEsol points that settle a minimum, and its search for lower states, in the DFT code (81 atoms): 36 s on one H100.", "RPBE relaxation of a bulk metal in the DFT code (1 atoms): 6 s on 8 vCPUs (AMD EPYC).", "RPBE relaxation of a clean slab, 2 runs (80 atoms): 40 to 261 s each on 16 vCPUs (AMD EPYC, Intel Xeon).", "RPBE single point of a clean slab, with the search for lower states, in the DFT code (80 atoms): 318 s on 16 vCPUs (AMD EPYC).", "RPBE states of a free atom in the DFT code (1 atoms): 13 s on 8 vCPUs (AMD EPYC).", "RPBE points that settle a minimum, and its search for lower states, in the DFT code (81 atoms): 45 s on one H100."]}